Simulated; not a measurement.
{"formula": "Pt12AlSn3", "space_group": "P4/mmm", "property": "Bader charges", "method": {"name": "r²SCAN, with Bader's analysis of the density", "program": "our DFT code", "known_error": "In our tests on over 100 crystals, our DFT code's and VASP's mean charges of an element differed by 0.01 e in the median, and by about 0.3 e at most, in perchlorates, where our DFT code's match a calculation with all the electrons."}, "notes": ["Sites are numbered by element in the order of the structure's list, and are given only where an element's atoms differ by 0.05 e or more.", "A Bader charge is not an oxidation state: in a salt it's usually smaller, and in an alloy it also counts how the atoms share the space.", "Our own script averages the atoms' charges, and gives any maximum of the density on a bond between two like atoms of a non-metal or metalloid to those atoms.", "Electrons between the atoms, as in an electride, count as an atom's unless the density has a maximum there.", "The values leave out spin–orbit coupling."], "values": {"mean_charges_e": {"Pt": -0.49, "Al": 2.15, "Sn": 1.24}, "charges_of_unlike_sites_e": {"Pt1": -0.53, "Pt2": -0.43, "Pt3": -0.45, "Pt4": -0.6, "Pt5": -0.4}, "mean_basin_volumes_Å3": {"Pt": 17.4, "Al": 5.3, "Sn": 13.5}}, "structure": {"cell": {"a": 3.991, "c": 15.978}, "sites": [["Pt", "1a", 0, 0, 0], ["Pt", "1b", 0, 0, 0.5], ["Pt", "2g", 0, 0, 0.2461], ["Pt", "4i", 0, 0.5, 0.1172], ["Pt", "4i", 0, 0.5, 0.3728], ["Al", "1c", 0.5, 0.5, 0], ["Sn", "1d", 0.5, 0.5, 0.5], ["Sn", "2h", 0.5, 0.5, 0.2439]], "relaxed_in": "r²SCAN", "starting_structure": "a calculated one from the Alexandria database"}, "ground_state": {"method": "r²SCAN", "program": "our DFT code", "energy_above_hull_meV_per_atom": 0, "magnetic_order": "none"}, "notes_on_the_results": {"notes": ["The remaining notes are on the crystal's structure and ground state.", "Spin–orbit coupling takes the ground state's density of states at the Fermi level from 0.34 to 0.42 per eV per atom."]}, "run_times": {"this_property": ["Our DFT code, r²SCAN single point with Bader charges (16 atoms, 864 k-points): 26 s on 16 vCPUs (AMD EPYC)."]}}